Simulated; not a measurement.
{"formula": "Rb6AuI2Br3", "space_group": "C2/m", "property": "Bader charges", "method": {"name": "r²SCAN+rVV10, with Bader's analysis of the density", "program": "our DFT code", "known_error": "In our tests on over 100 crystals, our DFT code's and VASP's mean charges of an element differed by 0.01 e in the median, and by about 0.3 e at most, in perchlorates, where our DFT code's match a calculation with all the electrons."}, "notes": ["A Bader charge is not an oxidation state: in a salt it's usually smaller, and in an alloy it also counts how the atoms share the space.", "Our own script averages the atoms' charges, and gives any maximum of the density on a bond between two like atoms of a non-metal or metalloid to those atoms.", "The values leave out spin–orbit coupling.", "The remaining notes are on the crystal's structure and ground state.", "In our tests on compounds of Rh, Ir, Pd, Pt or Au with oxygen or a halogen, the gap in r²SCAN+rVV10 was typically 30 to 50% narrower than HSE06's, which may itself be too wide."], "structure": {"cell": {"a": 21.619, "b": 4.945, "c": 9.93, "beta": 103.62}, "sites": [["Rb", "4i", 0.1625, 0, 0.5937], ["Rb", "4i", 0.1664, 0, 0.0706], ["Rb", "4i", 0.4954, 0, 0.2489], ["Au", "2a", 0, 0, 0], ["I", "4i", 0.3341, 0, 0.668], ["Br", "2c", 0, 0, 0.5], ["Br", "4i", 0.332, 0, 0.1653]], "relaxed_in": "r²SCAN+rVV10", "starting_structure": "a calculated one from the Alexandria database"}, "values": {"mean_charges_e": {"Rb": 0.82, "Au": -0.8, "I": -0.81, "Br": -0.84}, "mean_basin_volumes_Å3": {"Rb": 30.1, "Au": 55.1, "I": 61.8, "Br": 49.7}}, "ground_state": {"method": "r²SCAN+rVV10", "program": "our DFT code", "energy_above_hull_meV_per_atom": 27, "magnetic_order": "none"}, "run_times": {"this_property": ["Our DFT code, r²SCAN+rVV10 single point with Bader charges (12 atoms, 96 k-points): 17 s on 16 vCPUs (AMD EPYC)."]}}